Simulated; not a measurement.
{"series": "The ions of PtX3, in the gas", "what_changes": "the ligand X", "about": "These values are gathered from the members' own records, and the series may have further members that aren't given here. A pair of members is compared in the methods that have both. The methods disagree on it if two put it in opposite orders, each by more than any stated margin, and it's otherwise too close to tell if one is within that margin. Signs are counted likewise. A percentage is null where the mean size is within the margin. Agreement between methods doesn't show that they're right.", "quantities": [{"quantity": "the vertical ionisation energy, in eV", "methods_and_checks": ["Single points in PySCF, in a triple-zeta basis with diffuse functions (quadruple zeta for CCSD(T)), on ωB97X-D3(BJ) structures, with a shared spin–orbit shift and, unless the value is vertical, zero-point energy. A member may never have been made. The check that follows covers only the members that are marked as within it. On 24 measured vertical ionisation energies of transition metals' compounds (d⁰ and d¹⁰ halides and oxides, metallocenes and two carbonyls), ωB97M-V is off by a mean of 0.22 eV (2.3%), which passes the limit of 5% that was set beforehand, as do its trends."], "members": [{"member": "PtMe3 (X = Me)", "ωB97M-V": 7.55, "PBE0-D3(BJ)": 7.47, "r²SCAN-D4": 7.37, "B2GP-PLYP-D3(BJ)": 7.34, "CCSD(T)": 7.38}, {"member": "PtF3 (X = F)", "ωB97M-V": 12.05, "PBE0-D3(BJ)": 11.79, "r²SCAN-D4": 11.36, "B2GP-PLYP-D3(BJ)": 11.82, "CCSD(T)": 11.88}, {"member": "PtCl3 (X = Cl)", "ωB97M-V": 10.54, "PBE0-D3(BJ)": 10.19, "r²SCAN-D4": 9.9, "B2GP-PLYP-D3(BJ)": 10.11, "CCSD(T)": 10.31}, {"member": "PtBr3 (X = Br)", "ωB97M-V": 9.86, "PBE0-D3(BJ)": 9.51, "r²SCAN-D4": 9.26, "B2GP-PLYP-D3(BJ)": 9.8, "CCSD(T)": 9.67}, {"member": "PtI3 (X = I)", "ωB97M-V": 8.77, "PBE0-D3(BJ)": 8.44, "r²SCAN-D4": 8.23, "B2GP-PLYP-D3(BJ)": 8.52, "CCSD(T)": 8.51}], "agreement": {"margin": 0.05, "all methods": {"on_each_member's_sign": {"agree": 5, "disagree": 0}, "on_each_pair's_order": {"agree": 10, "disagree": 0}}, "PBE0-D3(BJ) against ωB97M-V": {"on_each_member's_sign": {"agree": 5, "disagree": 0}, "on_each_pair's_order": {"agree": 10, "disagree": 0}, "mean_difference": -0.274, "mean_absolute_difference_as_percent_of_the_mean_size": 2.8, "mean_absolute_difference_in_changes_between_members_as_percent_of_their_mean_size": 5.8}, "r²SCAN-D4 against ωB97M-V": {"on_each_member's_sign": {"agree": 5, "disagree": 0}, "on_each_pair's_order": {"agree": 10, "disagree": 0}, "mean_difference": -0.53, "mean_absolute_difference_as_percent_of_the_mean_size": 5.4, "mean_absolute_difference_in_changes_between_members_as_percent_of_their_mean_size": 10.4}, "B2GP-PLYP-D3(BJ) against ωB97M-V": {"on_each_member's_sign": {"agree": 5, "disagree": 0}, "on_each_pair's_order": {"agree": 10, "disagree": 0}, "mean_difference": -0.236, "mean_absolute_difference_as_percent_of_the_mean_size": 2.4, "mean_absolute_difference_in_changes_between_members_as_percent_of_their_mean_size": 7.2}, "CCSD(T) against ωB97M-V": {"on_each_member's_sign": {"agree": 5, "disagree": 0}, "on_each_pair's_order": {"agree": 10, "disagree": 0}, "mean_difference": -0.204, "mean_absolute_difference_as_percent_of_the_mean_size": 2.1, "mean_absolute_difference_in_changes_between_members_as_percent_of_their_mean_size": 2.2}}}, {"quantity": "the adiabatic ionisation energy, in eV", "methods_and_checks": ["Single points in PySCF, in a triple-zeta basis with diffuse functions (quadruple zeta for CCSD(T)), on ωB97X-D3(BJ) structures, with a shared spin–orbit shift and, unless the value is vertical, zero-point energy. A member may never have been made. Each ion has the lowest form that any start reached. Other isomers weren't searched for, and may lie lower. The check that follows covers only the members that are marked as within it. On 23 measured adiabatic ionisation energies of transition metals' compounds (small oxides, carbonyls, Cp compounds and three monofluorides), ωB97M-V is off by a mean of 0.22 eV (2.9%), which passes the limit of 5% that was set beforehand, as do its trends."], "members": [{"member": "PtMe3 (X = Me)", "ωB97M-V": 6.58, "PBE0-D3(BJ)": 6.51, "r²SCAN-D4": 6.5, "B2GP-PLYP-D3(BJ)": 6.41, "CCSD(T)": 6.49}, {"member": "PtF3 (X = F)", "note": "The methods disagree on the spin of PtF3⁺: the singlet is lower in B2GP-PLYP-D3(BJ), by up to 0.05 eV. The relaxed PtF3⁺ is taken as the triplet in every method.", "ωB97M-V": 11.76, "PBE0-D3(BJ)": 11.51, "r²SCAN-D4": 11.19, "B2GP-PLYP-D3(BJ)": 11.55, "CCSD(T)": 11.69}, {"member": "PtCl3 (X = Cl)", "ωB97M-V": 10.1, "PBE0-D3(BJ)": 9.86, "r²SCAN-D4": 9.65, "B2GP-PLYP-D3(BJ)": 9.68, "CCSD(T)": 9.86}, {"member": "PtBr3 (X = Br)", "ωB97M-V": 9.79, "PBE0-D3(BJ)": 9.65, "r²SCAN-D4": 9.52, "B2GP-PLYP-D3(BJ)": 9.5, "CCSD(T)": 9.65}, {"member": "PtI3 (X = I)", "note": "PtI3⁺ has 1 new I–I contact at a bonding distance (2.88 Å). So this value isn't comparable with an intact ion's. In r²SCAN-D4 and B2GP-PLYP-D3(BJ) the adiabatic ionisation energy is above the vertical one, by up to 0.32 eV in electronic energy, which a method's own lowest structures and states couldn't give. These are single points on ωB97X-D3(BJ)'s, so at least one of the two values is poor there. The singlet of PtI3⁺ lies too close to its triplet to be sure of its spin.", "ωB97M-V": 8.67, "PBE0-D3(BJ)": 8.68, "r²SCAN-D4": 8.73, "B2GP-PLYP-D3(BJ)": 8.81, "CCSD(T)": 8.74}], "agreement": {"margin": 0.05, "all methods": {"on_each_member's_sign": {"agree": 5, "disagree": 0}, "on_each_pair's_order": {"agree": 10, "disagree": 0}}, "PBE0-D3(BJ) against ωB97M-V": {"on_each_member's_sign": {"agree": 5, "disagree": 0}, "on_each_pair's_order": {"agree": 10, "disagree": 0}, "mean_difference": -0.138, "mean_absolute_difference_as_percent_of_the_mean_size": 1.5, "mean_absolute_difference_in_changes_between_members_as_percent_of_their_mean_size": 5.9}, "r²SCAN-D4 against ωB97M-V": {"on_each_member's_sign": {"agree": 5, "disagree": 0}, "on_each_pair's_order": {"agree": 10, "disagree": 0}, "mean_difference": -0.262, "mean_absolute_difference_as_percent_of_the_mean_size": 3.0, "mean_absolute_difference_in_changes_between_members_as_percent_of_their_mean_size": 13.8}, "B2GP-PLYP-D3(BJ) against ωB97M-V": {"on_each_member's_sign": {"agree": 5, "disagree": 0}, "on_each_pair's_order": {"agree": 10, "disagree": 0}, "mean_difference": -0.19, "mean_absolute_difference_as_percent_of_the_mean_size": 2.6, "mean_absolute_difference_in_changes_between_members_as_percent_of_their_mean_size": 10.5}, "CCSD(T) against ωB97M-V": {"on_each_member's_sign": {"agree": 5, "disagree": 0}, "on_each_pair's_order": {"agree": 10, "disagree": 0}, "mean_difference": -0.094, "mean_absolute_difference_as_percent_of_the_mean_size": 1.3, "mean_absolute_difference_in_changes_between_members_as_percent_of_their_mean_size": 5.9}}}, {"quantity": "the adiabatic electron affinity, in eV", "methods_and_checks": ["Single points in PySCF, in a triple-zeta basis with diffuse functions (quadruple zeta for CCSD(T)), on ωB97X-D3(BJ) structures, with a shared spin–orbit shift and, unless the value is vertical, zero-point energy. A member may never have been made. Each ion has the lowest form that any start reached. Other isomers weren't searched for, and may lie lower. The check that follows covers only the members that are marked as within it. On 36 measured adiabatic electron affinities of transition metals' compounds (mostly oxides and carbonyls, with only two halides), ωB97M-V is off by a mean of 0.20 eV (9.8%), which passes the limit of 12% that was set beforehand, as do its trends."], "members": [{"member": "PtMe3 (X = Me)", "ωB97M-V": 2.0, "PBE0-D3(BJ)": 1.85, "r²SCAN-D4": 1.75, "B2GP-PLYP-D3(BJ)": 1.97, "CCSD(T)": 2.11}, {"member": "PtF3 (X = F)", "ωB97M-V": 3.87, "PBE0-D3(BJ)": 3.67, "r²SCAN-D4": 3.45, "B2GP-PLYP-D3(BJ)": 3.87, "CCSD(T)": 3.93}, {"member": "PtCl3 (X = Cl)", "ωB97M-V": 4.27, "PBE0-D3(BJ)": 4.02, "r²SCAN-D4": 3.82, "B2GP-PLYP-D3(BJ)": 4.15, "CCSD(T)": 4.24}, {"member": "PtBr3 (X = Br)", "ωB97M-V": 4.17, "PBE0-D3(BJ)": 3.9, "r²SCAN-D4": 3.7, "B2GP-PLYP-D3(BJ)": 3.98, "CCSD(T)": 4.12}, {"member": "PtI3 (X = I)", "ωB97M-V": 4.12, "PBE0-D3(BJ)": 3.76, "r²SCAN-D4": 3.55, "B2GP-PLYP-D3(BJ)": 3.76, "CCSD(T)": 3.93}], "agreement": {"margin": 0.05, "all methods": {"on_each_member's_sign": {"agree": 5, "disagree": 0}, "on_each_pair's_order": {"agree": 8, "disagree": 1, "too_close_to_tell": 1}}, "PBE0-D3(BJ) against ωB97M-V": {"on_each_member's_sign": {"agree": 5, "disagree": 0}, "on_each_pair's_order": {"agree": 9, "disagree": 0, "too_close_to_tell": 1}, "mean_difference": -0.246, "mean_absolute_difference_as_percent_of_the_mean_size": 6.7, "mean_absolute_difference_in_changes_between_members_as_percent_of_their_mean_size": 10.1}, "r²SCAN-D4 against ωB97M-V": {"on_each_member's_sign": {"agree": 5, "disagree": 0}, "on_each_pair's_order": {"agree": 9, "disagree": 0, "too_close_to_tell": 1}, "mean_difference": -0.432, "mean_absolute_difference_as_percent_of_the_mean_size": 11.7, "mean_absolute_difference_in_changes_between_members_as_percent_of_their_mean_size": 14.3}, "B2GP-PLYP-D3(BJ) against ωB97M-V": {"on_each_member's_sign": {"agree": 5, "disagree": 0}, "on_each_pair's_order": {"agree": 8, "disagree": 1, "too_close_to_tell": 1}, "mean_difference": -0.14, "mean_absolute_difference_as_percent_of_the_mean_size": 3.8, "mean_absolute_difference_in_changes_between_members_as_percent_of_their_mean_size": 18.2}, "CCSD(T) against ωB97M-V": {"on_each_member's_sign": {"agree": 5, "disagree": 0}, "on_each_pair's_order": {"agree": 8, "disagree": 0, "too_close_to_tell": 2}, "mean_difference": -0.02, "mean_absolute_difference_as_percent_of_the_mean_size": 2.4, "mean_absolute_difference_in_changes_between_members_as_percent_of_their_mean_size": 14.7}}}, {"quantity": "the peak of the total cross section for ionisation by electrons, in Å²", "methods_and_checks": ["The binary-encounter-Bethe (BEB) model, on PySCF's Hartree–Fock orbitals with its threshold moved to DFT's ionisation energy, or on G₀W₀'s levels from ωB97X-D3(BJ). Both have core potentials beyond Ne. On 1 measured peak cross section of a transition metal's compound, BEB on Hartree–Fock's levels is off by 0.30 Å² (2.0%), but that is too few to judge."], "members": [{"member": "PtMe3 (X = Me)", "BEB on Hartree–Fock's levels": 15.2, "BEB on G₀W₀'s levels": 18.0}, {"member": "PtF3 (X = F)", "BEB on Hartree–Fock's levels": 7.26, "BEB on G₀W₀'s levels": 9.15}, {"member": "PtCl3 (X = Cl)", "BEB on Hartree–Fock's levels": 13.5, "BEB on G₀W₀'s levels": 16.2}, {"member": "PtBr3 (X = Br)", "BEB on Hartree–Fock's levels": 15.9, "BEB on G₀W₀'s levels": 19.0}, {"member": "PtI3 (X = I)", "BEB on Hartree–Fock's levels": 19.7, "BEB on G₀W₀'s levels": 23.2}], "agreement": {"BEB on G₀W₀'s levels against BEB on Hartree–Fock's levels": {"on_each_member's_sign": {"agree": 5, "disagree": 0}, "on_each_pair's_order": {"agree": 10, "disagree": 0}, "mean_difference": 2.8, "mean_absolute_difference_as_percent_of_the_mean_size": 19.6, "mean_absolute_difference_in_changes_between_members_as_percent_of_their_mean_size": 13.3}}}, {"quantity": "the mean static electronic polarisability, in Å³", "methods_and_checks": ["ωB97M-V without its VV10 term, in PySCF, with all electrons in x2c-TZVPPall and diffuse functions. The polarisability is the electronic part alone, from the dipole in small static fields. The check that follows covers only the members that are marked as within it. On 16 measured polarisabilities (of hydrides, halides, three metallocenes and OsO4), ωB97M-V is off by a mean of 0.31 Å³ (3.6%), which passes the limit of 6% that was set beforehand, as do its trends."], "members": [{"member": "PtMe3 (X = Me)", "ωB97M-V": 12.7}, {"member": "PtF3 (X = F)", "ωB97M-V": 5.65}, {"member": "PtCl3 (X = Cl)", "ωB97M-V": 13.5}, {"member": "PtBr3 (X = Br)", "ωB97M-V": 18.2}, {"member": "PtI3 (X = I)", "ωB97M-V": 25.2}]}]}